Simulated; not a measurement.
{"formula": "Mg4Pd3Pt2", "space_group": "P-3m1", "property": "plasma frequency and Fermi velocity", "method": {"name": "r²SCAN", "program": "The DFT code and BoltzTraP2 26.3.1", "known_error": "In our tests on 28 metals, its plasma frequencies missed the measured ones by 13% in the median and were mostly too high, most of all in the magnets Fe and FeSn, at 1.7 and 2.6 times the measured."}, "notes": ["BoltzTraP2 interpolated the bands from 415 irreducible k-points. The sums over the Fermi surface are at 300 K, without spin–orbit coupling. The plasma frequency is Drude's, unscreened. All electrons are taken to have one mean free path λ, which isn't calculated. Correlations that make electrons heavier are left out."], "values": {"plasma_frequency_eV": 5.27, "rms_fermi_velocity_1e5_m_per_s": 7.51, "resistivity_times_mean_free_path_1e-16_ohm_m2": 13.9, "lowest_plasma_frequency_eV": 5.25, "highest_plasma_frequency_eV": 5.29, "resistivity_times_mean_free_path_along_best_axis_1e-16_ohm_m2": 13.6, "resistivity_times_mean_free_path_along_worst_axis_1e-16_ohm_m2": 14.1}, "structure": {"cell": {"a": 4.406, "c": 8.305}, "sites": [["Mg", "2c", 0, 0, 0.3287], ["Mg", "2d", "1/3", "2/3", 0.1071], ["Pd", "1a", 0, 0, 0], ["Pd", "2d", "1/3", "2/3", 0.43], ["Pt", "2d", "1/3", "2/3", 0.779]], "relaxed_in": "r²SCAN", "starting_structure": "a calculated one from the Alexandria database"}, "ground_state": {"method": "r²SCAN", "program": "dft", "energy_above_hull_meV_per_atom": 60, "magnetic_order": "none"}, "notes_on_the_results": {"notes": ["The plasma frequency is 5.29 eV in the ab plane and 5.25 along c, with a root mean square of 5.27. On their own k-mesh, these sums have 0.29 states per eV and atom at the Fermi level.", "The resistivity times λ is 14.1 × 10⁻¹⁶ Ω m² in the ab plane and 13.6 along c, with a harmonic mean of 13.9."]}, "run_times": {"this_property": ["r²SCAN single point with band energies (9 atoms, 375 k-points, bands at 69 k-points): 17 s on 4 vCPUs (AMD EPYC).", "r²SCAN single point with band energies, 4 runs (9 atoms, 375 k-points): from 11 s (bands at 192 k-points) to 15 s (bands at 320 k-points) on 16 vCPUs (AMD EPYC), summing to 52 s.", "BoltzTraP2, band interpolation and Boltzmann transport, 3 runs (9 atoms, 4 bands): from 11 s (69 irreducible k-points) to 13 s (415 irreducible k-points) on 4 vCPUs (AMD EPYC), summing to 37 s.", "Together these used 17 vCPU-minutes."]}}